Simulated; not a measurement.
{"formula": "C16H12Cl3NO3", "space_group": "P-1", "property": "relaxed structure and formation energy", "method": {"name": "r²SCAN+rVV10", "program": "dft", "known_error": "On molecular and organic crystals with hydrogen in our tests, none with a Hubbard U, it put 14 formation energies 0.1 eV per atom below their measured enthalpies, and made volumes 5% too small, on average. Its competing phases and elements may have used any of our builds. Put on one zero, their energies agreed within 0.13 meV per atom in nine of ten, but about one magnetic run in fifty ended in another state."}, "notes": ["The hull is built from a list of measured and predicted phases of these elements, in the same method. Most of those were relaxed by a learned potential and then loosely by DFT, which in a few left the potential's cell as it was.", "The formation energy leaves out zero-point energy, which matters with so much hydrogen.", "The cohesive energy is relative to free atoms, and not to free molecules.", "An organic compound can lie far above the hull and still keep, since its bonds change only over high barriers.", "The groups are judged by their atoms' distances, and leave out bonds to metals.", "A label such as C1 counts that element's sites, in the structure's order.", "The formation energy is relative to graphite, H₂ molecules, O₂ molecules, N₂ molecules and Cl₂ molecules.", "Our list of phases has no other structure of this formula, so none was compared.", "In a crystal of molecules, the gap in r²SCAN+rVV10 was typically 35 to 45% narrower than by G₀W₀ in our tests."], "values": {"formation_energy_eV_per_atom": -0.138, "energy_above_hull_meV_per_atom": 353, "cohesive_energy_eV_per_atom": 4.96, "band_gap_eV": 2.99, "gap_is_direct": false, "least_direct_gap_eV": 3.01, "density_g_per_cm3": 1.54, "volume_Å3_per_atom": 11.49, "magnetic_order": "none", "covalent_groups_of_non_metals_per_formula_unit": {"C16H12Cl3NO3": 1}, "dimensions_of_bonding": 0, "is_polar": false, "nearest_neighbours_Å": {"C–H": 1.08, "C–C": 1.21, "C–O": 1.21, "C–N": 1.37, "C–Cl": 1.77}, "neighbours": {"C1": "1 H at 1.09 Å, 2 C at 1.46 and 1.53 Å and 1 N at 1.48 Å", "C2": "2 O at 1.21 and 1.34 Å and 1 N at 1.39 Å", "C3 and C5": "2 C (1 at 1.21 and 1 at 1.42 to 1.46 Å) (175 to 176° apart)", "C4": "2 H at 1.09 and 1.10 Å (108° apart) and 2 C at 1.51 and 1.53 Å (C–C–C 113°)", "C6, C9, C12, C13, C14 and C16": "1 H at 1.08 Å and 2 C at 1.35 to 1.45 Å (C–C–C 120 to 121°)", "C7": "1 H at 1.08 Å, 1 C at 1.35 Å and 1 N at 1.37 Å (C–C–N 123°)", "C8": "3 C (1 at 1.40, 1 at 1.41 and 1 at 1.42 Å)", "C10": "1 O at 1.23 Å and 2 C at 1.45 and 1.51 Å", "C11": "2 H at 1.09 Å (111° apart), 1 O at 1.42 Å and 1 C at 1.52 Å (O–C–C 110°)", "C15": "1 C at 1.52 Å and 3 Cl (1 at 1.77, 1 at 1.78 and 1 at 1.79 Å)", "H1, H2, H3, H4, H5, H6, H7, H8, H9, H10, H11 and H12": "1 C at 1.08 to 1.10 Å", "O1 and O3": "1 C at 1.21 to 1.23 Å", "O2": "2 C at 1.34 and 1.42 Å (118° apart)", "N": "3 C (1 at 1.37, 1 at 1.39 and 1 at 1.48 Å)", "Cl1, Cl2 and Cl3": "1 C at 1.77 to 1.79 Å"}, "lowest_mixture_of_other_formulas": [{"formula": "C", "share_of_atoms": 0.457}, {"formula": "(H3O)Cl", "space_group": "R3m", "share_of_atoms": 0.214, "formation_energy_eV_per_atom": -0.969, "structure_is_from": "the Materials Project"}, {"formula": "NH4Cl", "space_group": "P-43m", "share_of_atoms": 0.171, "formation_energy_eV_per_atom": -0.706, "structure_is_from": "the Materials Project"}, {"formula": "(H3O)Cl·2H2O", "space_group": "Cc", "share_of_atoms": 0.157, "formation_energy_eV_per_atom": -1.036, "structure_is_from": "the Materials Project"}], "energy_above_that_mixture_meV_per_atom": 353}, "structure": {"cell": {"a": 9.516, "b": 9.696, "c": 10.035, "alpha": 63.84, "beta": 75.57, "gamma": 82.45}, "sites": [["C", "2i", 0.0465, 0.2944, 0.472], ["C", "2i", 0.0634, 0.8018, 0.6723], ["C", "2i", 0.0995, 0.4464, 0.3633], ["C", "2i", 0.1349, 0.2169, 0.595], ["C", "2i", 0.1454, 0.5737, 0.281], ["C", "2i", 0.1533, 0.8292, 0.0656], ["C", "2i", 0.177, 0.1199, 0.3623], ["C", "2i", 0.2015, 0.7236, 0.196], ["C", "2i", 0.2072, 0.9766, 0.9892], ["C", "2i", 0.2839, 0.1624, 0.5381], ["C", "2i", 0.3081, 0.7179, 0.675], ["C", "2i", 0.2924, 0.1078, 0.4233], ["C", "2i", 0.3093, 0.0202, 0.0404], ["C", "2i", 0.3056, 0.7678, 0.2466], ["C", "2i", 0.3437, 0.5532, 0.7783], ["C", "2i", 0.3593, 0.9149, 0.1686], ["H", "2i", 0.0661, 0.695, 0.4737], ["H", "2i", 0.0776, 0.1148, 0.6848], ["H", "2i", 0.0747, 0.7951, 0.0248], ["H", "2i", 0.1427, 0.2953, 0.6438], ["H", "2i", 0.1698, 0.0582, 0.8887], ["H", "2i", 0.1778, 0.0709, 0.2837], ["H", "2i", 0.2972, 0.7893, 0.7362], ["H", "2i", 0.3509, 0.1356, 0.9796], ["H", "2i", 0.344, 0.6849, 0.3462], ["H", "2i", 0.3954, 0.7582, 0.5734], ["H", "2i", 0.3918, 0.0512, 0.3903], ["H", "2i", 0.4416, 0.9463, 0.2073], ["O", "2i", 0.0595, 0.8648, 0.7537], ["O", "2i", 0.1776, 0.7226, 0.6281], ["O", "2i", 0.3874, 0.1565, 0.5937], ["N", "2i", 0.0496, 0.1953, 0.3933], ["Cl", "2i", 0.2121, 0.4876, 0.954], ["Cl", "2i", 0.3476, 0.4274, 0.6907], ["Cl", "2i", 0.5179, 0.5551, 0.81]], "relaxed_in": "r²SCAN+rVV10", "before_relaxation": {"source": "a measured one from the Crystallography Open Database", "space_group": "P-1", "cell": {"a": 9.624, "b": 9.907, "c": 10.264, "alpha": 63.08, "beta": 74.63, "gamma": 82.19}, "sites": [["C", "2i", 0.0511, 0.2905, 0.4731], ["C", "2i", 0.0559, 0.7977, 0.6724], ["C", "2i", 0.106, 0.4425, 0.3663], ["C", "2i", 0.1378, 0.2101, 0.593], ["C", "2i", 0.1508, 0.5672, 0.2851], ["C", "2i", 0.1545, 0.8166, 0.0682], ["C", "2i", 0.1841, 0.1272, 0.3568], ["C", "2i", 0.204, 0.7187, 0.196], ["C", "2i", 0.2037, 0.9643, 0.989], ["C", "2i", 0.2873, 0.1625, 0.5322], ["C", "2i", 0.2964, 0.7105, 0.6802], ["C", "2i", 0.2966, 0.1144, 0.4152], ["C", "2i", 0.3008, 0.014, 0.0345], ["C", "2i", 0.3033, 0.7695, 0.2408], ["C", "2i", 0.3269, 0.5453, 0.7762], ["C", "2i", 0.3517, 0.9163, 0.1596], ["H", "2i", 0.0512, 0.699, 0.4763], ["H", "2i", 0.0854, 0.1193, 0.6743], ["H", "2i", 0.0882, 0.783, 0.0355], ["H", "2i", 0.1461, 0.2785, 0.637], ["H", "2i", 0.1698, 0.032, 0.9023], ["H", "2i", 0.1931, 0.0863, 0.2871], ["H", "2i", 0.281, 0.7684, 0.7403], ["H", "2i", 0.3327, 0.1155, 0.9798], ["H", "2i", 0.3377, 0.7027, 0.3275], ["H", "2i", 0.3796, 0.7537, 0.5942], ["H", "2i", 0.3849, 0.0728, 0.3796], ["H", "2i", 0.42, 0.9501, 0.1899], ["O", "2i", 0.0504, 0.8557, 0.7541], ["O", "2i", 0.1704, 0.7217, 0.6266], ["O", "2i", 0.3901, 0.1573, 0.5839], ["N", "2i", 0.0546, 0.1973, 0.393], ["Cl", "2i", 0.1871, 0.4712, 0.9395], ["Cl", "2i", 0.3457, 0.4352, 0.6768], ["Cl", "2i", 0.4911, 0.5396, 0.8246]]}}, "measured": ["Measured at 120 K: a = 9.624 Å, b = 9.907 Å, c = 10.264 Å, α = 63.08°, β = 74.63° and γ = 82.19° (Journal of Organic Chemistry, 2009; COD 4024770). The relaxed volume is 4.3% smaller. In the measured cell, the relaxed fractional coordinates put the farthest atom 0.40 Å from its measured place."], "notes_on_the_results": {"notes": ["DFT reaches this structure both by itself and after a learned potential has taken the relaxation's first steps. No distortion of lower symmetry was looked for, except any that an order of spins or orbitals brings, so the crystal may be unstable against one.", "The strongest bonds, judged by their lengths, form separate C₁₆H₁₂O₃NCl₃ groups, and the shortest contact between those is H–O at 2.23 Å. Between atoms other than H it is O–Cl at 3.13 Å.", "No moments survive from a start with parallel spins.", "The band gap is indirect, from the zone-boundary point k = (0.5, 0.5, 0) to Γ. The least direct gap lies at the zone-boundary point k = (0.5, 0.5, 0). Here k is in the reciprocal axes of the conventional cell."]}, "run_times": {"relaxation_and_ground_state": ["The learned potential PET-MAD, first guess at the structure, which DFT may not use (70 atoms): 41 s on 4 vCPUs (Intel Xeon).", "r²SCAN+rVV10 single point, 2 runs (70 atoms, 12 k-points, spin-polarised): 15 to 19 s each on 16 vCPUs (AMD EPYC).", "r²SCAN+rVV10 relaxation, 4 runs (70 atoms): from 29 s (60 k-points, 2 steps) to 67 s (8 k-points, 24 steps) on 16 vCPUs (AMD EPYC), summing to 3.2 min.", "r²SCAN+rVV10 single point with band energies, 2 runs (70 atoms, 12 k-points): 38 s (bands at 69 k-points) and 43 s (bands at 56 k-points) on 16 vCPUs (Intel Xeon).", "Together these used 85 vCPU-minutes."]}}